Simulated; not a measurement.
{"formula": "La6YGa2", "space_group": "C2/m", "property": "magnetic ground state among collinear orders", "method": {"name": "r²SCAN", "program": "dft", "known_error": "On metals with no moment on V to Ni or in an f shell in our tests, it told rightly whether a magnet has a net moment or is an antiferromagnet in 4 of 7, gave moments to 7 of 18 that have no magnetic order, and made weak magnets' moments several times too large. Its competing phases and elements may have used any of our builds. Put on one zero, their energies agreed within 0.13 meV per atom in nine of ten, but about one magnetic run in fifty ended in another state."}, "notes": ["The moments are spins alone, and a site's is that within a sphere whose radius is about 0.4 of its atom's shortest bond.", "A label such as La1 counts that element's sites, in the structure's order.", "r²SCAN can give a metal moments that are too large, or that the real one lacks, and can choose the wrong order."], "caution": "Some of these results are doubtful; see the notes after them.", "values": {"magnetic_order": "antiferromagnetic", "kind_of_order_is_decided_in_this_method": true, "net_moment_μB_per_formula_unit": 0.0, "site_moments_μB": {"La1": [0.05, -0.05], "La2": [0.13, -0.13]}, "list_of_orders": [{"order": "the ground state's order (spins opposed in all of the La3–La3 pairs at 3.52 Å and none at 6.54 Å)", "energy_meV_per_magnetic_atom": -12.3}, {"order": "spins opposed in all of the La3–La3 pairs at 3.52 Å and all at 6.54 Å (0.2 μB on La)", "energy_meV_per_magnetic_atom": -3.5}, {"order": "weak moments", "energy_meV_per_magnetic_atom": 0}, {"order": "no moments", "energy_meV_per_magnetic_atom": 14.3}]}, "structure": {"cell": {"a": 13.233, "b": 3.819, "c": 12.177, "beta": 109.03}, "sites": [["La", "4i", 0.0349, 0, 0.3256], ["La", "4i", 0.3025, 0, 0.3949], ["La", "4i", 0.3151, 0, 0.1243], ["Y", "2a", 0, 0, 0], ["Ga", "4i", 0.3593, 0, 0.8193]], "relaxed_in": "r²SCAN", "starting_structure": "a calculated one from the Alexandria database"}, "ground_state": {"method": "r²SCAN", "program": "dft", "energy_above_hull_meV_per_atom": 48}, "notes_on_the_results": {"notes": ["By their coarse meshes of k-points, the list's energies can be several meV off.", "Spins are parallel out to 3.82 Å, and opposed in all of the La2–La2 pairs at 5.01 Å and in all at 6.30 Å.", "This is the lowest state found from 12 collinear starts. The list's distances and energies, per magnetic atom, are from rougher runs with fewer k-points, on the structure relaxed from parallel spins. With the full k-points, and relaxed only where that promised a gain, this state lies 10.6 meV per magnetic atom below the state with weak moments. Relaxing this order promised next to no gain, so its structure is the one to which the parallel start relaxed. The atoms that count as magnetic here are 1/3 of the La."]}}